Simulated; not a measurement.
{"formula": "Zn5Ga4Al", "space_group": "Pmmn", "property": "relaxed structure and formation energy", "method": {"name": "r²SCAN", "program": "dft", "known_error": "On alloys and other crystals with few anions or none in our tests, it missed measured formation enthalpies by 0.05 eV per atom and volumes by 1.5% on average. Its competing phases and elements may have used any of our builds. Put on one zero, their energies agreed within 0.13 meV per atom in nine of ten, but about one magnetic run in fifty ended in another state."}, "notes": ["The hull is built from a list of measured and predicted phases of these elements, in the same method. Most of those were relaxed by a learned potential and then loosely by DFT, which in a few left the potential's cell as it was.", "The states at the Fermi level are averaged over about 0.1 eV.", "A label such as Zn1 counts that element's sites, in the structure's order.", "The formation energy is relative to hcp Zn, α-Ga and fcc Al.", "Our list of phases has no other structure of this formula, so none was compared."], "structure": {"origin_choice": 2, "cell": {"a": 7.989, "b": 9.201, "c": 4.512}, "sites": [["Zn", "2a", 0.25, 0.25, 0.233], ["Zn", "8g", 0.081, 0.5076, 0.2494], ["Ga", "4e", 0.25, 0.0945, 0.753], ["Ga", "4f", 0.5664, 0.25, 0.4008], ["Al", "2b", 0.25, 0.75, 0.1005]], "relaxed_in": "r²SCAN", "before_relaxation": {"source": "a calculated one from the Alexandria database", "space_group": "Pmmn", "origin_choice": 2, "cell": {"a": 8.694, "b": 8.985, "c": 4.491}, "sites": [["Zn", "2a", 0.25, 0.25, 0.2501], ["Zn", "8g", 0.0813, 0.5089, 0.2469], ["Ga", "4e", 0.25, 0.0856, 0.7548], ["Ga", "4f", 0.5705, 0.25, 0.3834], ["Al", "2b", 0.25, 0.75, 0.1012]]}}, "values": {"formation_energy_eV_per_atom": 0.082, "energy_above_hull_meV_per_atom": 82, "cohesive_energy_eV_per_atom": 2.15, "band_gap_eV": 0.0, "states_at_fermi_level_per_eV_per_atom": 0.27, "unenhanced_sommerfeld_coefficient_mJ_per_K2_per_mol_of_atoms": 0.65, "density_g_per_cm3": 6.34, "volume_Å3_per_atom": 16.58, "magnetic_order": "none", "dimensions_of_bonding": 3, "is_polar": false, "nearest_neighbours_Å": {"Zn–Ga": 2.6, "Zn–Zn": 2.6, "Ga–Al": 2.69}, "neighbours": {"Zn1": "6 Ga (2 at 2.60, 2 at 2.64 and 2 at 2.75 Å) and 4 Zn at 2.73 Å", "Zn2": "4 Zn at 2.60 to 2.73 Å, 1 Al at 2.69 Å and 5 Ga at 2.73 to 2.80 Å", "Ga1": "8 Zn at 2.60 to 2.80 Å and 3 Ga (1 at 2.86 and 2 at 3.31 Å)", "Ga2": "5 Zn (1 at 2.64 and 4 at 2.73 Å), 2 Al at 2.69 and 2.70 Å and 3 Ga (1 at 2.93 and 2 at 3.31 Å)", "Al": "4 Ga (2 at 2.69 and 2 at 2.70 Å) and 4 Zn at 2.69 Å"}, "lowest_mixture_of_other_formulas": [{"formula": "Zn", "share_of_atoms": 0.5}, {"formula": "Ga", "share_of_atoms": 0.4}, {"formula": "Al", "share_of_atoms": 0.1}], "energy_above_that_mixture_meV_per_atom": 82}, "notes_on_the_results": {"notes": ["DFT reaches this structure both by itself and after a learned potential has taken the relaxation's first steps. No distortion of lower symmetry was looked for, except any that an order of spins or orbitals brings, so the crystal may be unstable against one.", "No lower state came from starting with parallel spins."]}, "run_times": {"relaxation_and_ground_state": ["The learned potential PET-MAD, first guess at the structure, which DFT may not use (20 atoms): 13 s on 4 vCPUs (AMD EPYC).", "r²SCAN single point, 3 runs (20 atoms): from 27 s (108 k-points, light settings) to 34 s (45 k-points, spin-polarised) on 4 vCPUs (Intel Xeon), summing to 94 s.", "r²SCAN single point, 3 runs (20 atoms): from 12 s to 20 s (both of those: 108 k-points, spin-polarised, light settings) on 16 vCPUs (Intel Xeon), summing to 46 s.", "r²SCAN relaxation, 4 runs (20 atoms): from 18 s (54 k-points, 8 steps) to 26 s (108 k-points, 11 steps) on 16 vCPUs (Intel Xeon), summing to 85 s.", "r²SCAN single point with band energies (20 atoms, 144 k-points, bands at 137 k-points): 39 s on 16 vCPUs (Intel Xeon).", "Together these used 52 vCPU-minutes."]}}